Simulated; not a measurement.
{"formula": "Sc5SbS4", "space_group": "Immm", "property": "Bader charges", "method": {"name": "r²SCAN, with Bader's analysis of the density", "program": "our DFT code", "known_error": "In our tests on over 100 crystals, our DFT code's and VASP's mean charges of an element differed by 0.01 e in the median, and by about 0.3 e at most, in perchlorates, where our DFT code's match a calculation with all the electrons."}, "notes": ["Sites are numbered by element in the order of the structure's list, and are given only where an element's atoms differ by 0.05 e or more.", "A Bader charge is not an oxidation state: in a salt it's usually smaller, and in an alloy it also counts how the atoms share the space.", "Our own script averages the atoms' charges, and gives any maximum of the density on a bond between two like atoms of a non-metal or metalloid to those atoms.", "Electrons between the atoms, as in an electride, count as an atom's unless the density has a maximum there.", "The values leave out spin–orbit coupling."], "values": {"mean_charges_e": {"Sc": 1.62, "Sb": -1.62, "S": -1.62}, "charges_of_unlike_sites_e": {"S1": -1.58, "S2": -1.65}, "mean_basin_volumes_Å3": {"Sc": 11.2, "Sb": 33.6, "S": 25.8}}, "structure": {"cell": {"a": 3.765, "b": 5.403, "c": 18.924}, "sites": [["Sc", "2a", 0, 0, 0], ["Sc", "4i", 0, 0, 0.1996], ["Sc", "4i", 0, 0, 0.3869], ["Sb", "2d", 0.5, 0, 0.5], ["S", "4j", 0.5, 0, 0.1017], ["S", "4j", 0.5, 0, 0.2947]], "relaxed_in": "r²SCAN", "starting_structure": "a calculated one from the Alexandria database"}, "ground_state": {"method": "r²SCAN", "program": "our DFT code", "energy_above_hull_meV_per_atom": 77, "magnetic_order": "none"}, "run_times": {"this_property": ["Our DFT code, r²SCAN single point with Bader charges (10 atoms, 480 k-points): 26 s on 4 vCPUs (AMD EPYC)."]}}